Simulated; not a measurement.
{"formula": "Sc2Ir3Si4", "space_group": "Cmce", "property": "orbital make-up of the electronic states", "method": {"name": "r²SCAN, with Löwdin's projections of the states", "program": "our DFT code", "known_error": "In our tests on 61 crystals, our DFT code and VASP agreed within 0.05 eV on a centre and 1 point on a share nine times in ten, but another choice of orbitals often changes a share by 10 to 60% of itself, and typically moves a centre by 0.1 eV, or by 0.3 for an early metal's d and 0.7 for a metal's p."}, "notes": ["Our DFT code projects the states on free atoms' orbitals, made orthogonal by Löwdin's method, and our own script averages over energy, so counts and shares are approximate.", "A shell's centre is the mean energy of the middle 80% of its filled states, over all its element's atoms, and its marks are the means around their 10% and 90% points. Its count includes its share of the bonds, so a formally empty shell has one too.", "Energies are from the Fermi level, and states are counted down to −12 eV, or −17 for Sc 3d and Si 3p. A shell may have gaps between its marks, so its centre is a mean and needn't be a level. Weight in a distant band can pull a mark far out, and the centre too.", "Densities of states are of both spins, and are converged to about 5%, except beside narrow peaks and in dips. Those at the Fermi level are averaged over about 0.1 eV, so beside a steep edge they take in its tail.", "The rest of the states lies in shells that aren't named, such as most elements' outer s, or in no orbital, as between the atoms. Most metals' empty p shells aren't projected on, so their neighbours' counts and shares take in part of that weight.", "The d shell of Sc is wide enough to take in part of the neighbours' states, so its weight in the filled states and at the Fermi level can be too high.", "These states are calculated without spin–orbit coupling, which would split Ir 5d."], "structure": {"cell": {"a": 5.482, "b": 14.289, "c": 6.969}, "sites": [["Sc", "8f", 0, 0.1039, 0.4028], ["Ir", "4a", 0, 0, 0], ["Ir", "8e", 0.25, 0.2669, 0.25], ["Si", "8e", 0.25, 0.4356, 0.25], ["Si", "8f", 0, 0.1776, 0.0257]], "relaxed_in": "r²SCAN", "starting_structure": "a calculated one from the Alexandria database"}, "values": {"filled_shells": {"Sc 3d": {"electrons_per_atom": 1.9, "centre_eV": -2.45, "lower_mark_eV": -7.0, "upper_mark_eV": -0.4}, "Ir 5d": {"electrons_per_atom": 8.1, "centre_eV": -3.74, "lower_mark_eV": -6.5, "upper_mark_eV": -1.4}, "Si 3p": {"electrons_per_atom": 2.9, "centre_eV": -4.39, "lower_mark_eV": -8.2, "upper_mark_eV": -0.9}}, "states_at_the_fermi_level_per_eV_per_atom": 0.38, "mean_states_per_eV_per_atom_in_ranges_from_the_fermi_level": {"−1.5 to 0 eV": 0.52, "−0.3 to 0 eV": 0.37, "0 to 0.3 eV": 0.35, "0 to 1.5 eV": 0.34}, "shares_at_the_fermi_level_percent": {"Sc 3d": 33, "Ir 5d": 31, "Si 3p": 26, "the rest": 10}, "states_at_the_fermi_level_per_eV_per_atom_of_its_element": {"Sc 3d": 0.57, "Ir 5d": 0.36, "Si 3p": 0.22}}, "ground_state": {"method": "r²SCAN", "program": "our DFT code", "energy_above_hull_meV_per_atom": 45, "magnetic_order": "none"}, "notes_on_the_results": {"notes": ["Within 1.5 eV of the Fermi level the density of states, per eV and atom and averaged over about 0.1 eV, is highest (0.69) at −1.10 eV. Within 1.5 eV of the Fermi level it is lowest (0.27) at +1.40 eV."]}, "run_times": {"this_property": ["Our DFT code, r²SCAN single point with density of states (18 atoms, 245 k-points, 1,690-point k-mesh for the density of states): 49 s on 16 vCPUs (AMD EPYC)."]}}